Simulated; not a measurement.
{"formula": "CH3KO4S", "space_group": "P2_1/c", "property": "refractive index and optical absorption", "method": {"name": "r²SCAN+rVV10 by independent particles, moved to HSE06's gap, without excitons, local fields, phonons or spin–orbit coupling", "program": "dft", "known_error": "In our tests on 54 crystals with direct gaps over 1.2 eV, it missed the refractive index measured below the gap by 3% on average, while Abbe numbers were about a quarter too high, and absorption near the edge was often only half the measured."}, "notes": ["Local fields would lower the index and the absorption most for light polarised perpendicular to its layers. In our tests on four layered semiconductors, that index less the one within the layers was 0.2 to 0.6 too high, so a large birefringence may be half the real one, and a small one many times too small or of the wrong sign.", "The onsets share the error of HSE06's gap. In our tests on 19 crystals other than halides to which it gave over 6 eV, HSE06 missed the measured gap, mostly an edge of absorption, by 0.65 eV on average, and was usually too narrow.", "Coordinates of k are in the reciprocal axes of the conventional cell.", "The remaining notes are on the crystal's structure and ground state.", "The gap in r²SCAN+rVV10 is typically 20 to 30% too narrow, by our tests."], "structure": {"cell": {"a": 9.024, "b": 6.864, "c": 7.281, "beta": 92.8}, "sites": [["K", "4e", 0.1349, 0.0899, 0.1657], ["H", "4e", 0.4233, 0.5466, 0.3843], ["H", "4e", 0.4738, 0.1131, 0.3108], ["H", "4e", 0.5009, 0.2148, 0.6306], ["C", "4e", 0.4504, 0.6644, 0.2911], ["O", "4e", 0.0795, 0.6939, 0.0519], ["O", "4e", 0.1579, 0.0315, 0.7966], ["O", "4e", 0.2722, 0.0518, 0.5049], ["O", "4e", 0.3165, 0.7379, 0.2001], ["S", "4e", 0.1982, 0.5744, 0.1325]], "relaxed_in": "r²SCAN+rVV10", "starting_structure": "a measured one from the Crystallography Open Database"}, "values": {"refractive_index_at_long_wavelengths": 1.54, "electronic_permittivity": 2.38, "refractive_index_at_589_nm": 1.55, "refractive_index_at_589_nm_by_polarisation": {"at 25° from c": 1.54, "along b": 1.54, "at 28° from a": 1.57}, "birefringence_at_long_wavelengths": 0.023, "birefringence_at_589_nm": 0.023, "abbe_number": 85, "onset_of_direct_absorption_at_1_per_μm_eV": 8.31, "onset_above_band_gap_eV": 0.61, "onset_of_direct_absorption_at_10_per_μm_eV": 9.36, "direct_absorption_at_589_nm_per_μm": 0, "efficiency_of_an_ideal_solar_cell_0.5_μm_thick_by_direct_absorption_percent": 0.0}, "ground_state": {"method": "r²SCAN+rVV10", "program": "dft", "energy_above_hull_meV_per_atom": 143, "magnetic_order": "none"}, "notes_on_the_results": {"notes": ["Every transition is moved up by 1.29 eV, which makes the least direct gap 7.76 eV, as in HSE06. The band gap in HSE06 is 7.69 eV, and without phonons nothing is absorbed between the two.", "The transition across r²SCAN+rVV10's least direct gap, at a point near k = (0.42, 0, 0.08), is forbidden or nearly so: its Kane energy 2|p|²/m is under 0.01 eV. The first transition at that point whose mean Kane energy is 1 eV or more lies 1.65 eV higher.", "Direct absorption that is under 1 per μm, but can still matter in a thick piece, begins at the least direct gap of 7.76 eV.", "Some polarisation reaches 1 per μm at 8.23 eV, and at 8.38 eV all of them do, a spread of 0.15 eV. The first polarisation lies at 26° from c and the last along b, 90° apart.", "Up to 15 eV, the mean ε₂, smoothed, has peaks of 2.6 at 11.3 eV and 2.9 at 11.9 eV."]}, "run_times": {"this_property": ["HSE06 single point with band energies (40 atoms, 12 k-points, bands at 9 k-points): 32 s on 16 vCPUs (AMD EPYC).", "r²SCAN+rVV10 single point with independent-particle optics, 2 runs (40 atoms, 36 k-points): 19 s (1 k-point for the optics, 74 empty bands) and 3.0 min (111 empty bands) on 16 vCPUs (AMD EPYC).", "Together these used 61 vCPU-minutes."]}}